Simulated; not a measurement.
{"step": "AlCl3* → AlCl2* + Cl*", "covered_by": "chd*, 3 in the cell, or 1.9 a nm²", "abbreviations": {"chd": "1,3-cyclohexadiene, C6H8"}, "face": "RuAl(100)", "about": "Part of a network of reactions for the thermal atomic layer deposition of RuAl on itself. The slab was cut from the crystal at rev-vdW-DF2's lattice (a = 2.993 Å), and is 8.8 Å thick, with its lowest 57% of atoms held and Al outermost. In rev-vdW-DF2 it had the lowest surface energy of 8 endings of 5 low-index faces that aren't polar, each in its smallest cell, at chemical potentials midway between those of the film's equilibria with its two neighbouring solids. In rev-vdW-DF2's tests of this slab with Cl, CO and an adatom, a finer k-mesh than the energies' moved an energy of adsorption by up to 0.02 eV (0.9%), a wider cell (where the site was the same) by 0.02 eV (0.9%), and more held layers by 0.02 eV (1.2%), where the percentages are of those energies' mean size.", "method": "Plane-wave PAW DFT in our DFT code. rev-vdW-DF2 made the structures and vibrations, from starts that learned potentials proposed, and r²SCAN+rVV10, optB88-vdW and RPBE are single points on those structures. optB88-vdW is close kin to rev-vdW-DF2, so their agreement shows little. RPBE has no dispersion, so it binds large fragments too weakly, to the slab and to each other. A star marks what is adsorbed. Energies are electronic, with no zero-point energy unless they say so. PET-MAD ran with D3 dispersion. The slab is Al72Ru54, with its lowest 72 atoms held, in a cell of 1.61 nm² by 27.5 Å, with a dipole correction. Its k-mesh is 2×2 shifted for structures and 3×3 for energies, which are extrapolated from a Gaussian smearing of 0.2 eV. Each energy had a search for lower electronic states. rev-vdW-DF2's also tested for a magnet, and the other methods have spin only where it found one. In a bond or a structure the slab's atoms are marked (s) and the layer's (l), and z is from the slab's highest atom under the layer alone. Atoms count as bonded within 1.22 times the sum of their covalent radii plus 0.1 Å, and hollows of different stacking aren't told apart. Wavenumbers are with the slab held still, so by the reduced mass the stretch of a bond to one of its atoms is too low, by up to about half where that atom is much the lighter. The layer is held still too, so the stretch of a heavy atom's bond to one of its light atoms can be several times too low. The layer's copies are spectators, and whatever the equation names is added to them. Every structure has that same count, which stay whole on the slab but are arranged anew, and its energy is taken against the layer alone, as its own search arranged it, which needn't be the lowest way. What is added can squeeze the spectators into the rest of a small cell, which can cost more than on a wide face at this coverage. Only a metal atom that is added, bare or in a complex, may bond to spectators, and not if one of its ligands is their like. Any other bond to one counts as another species, and so as another step. Whether such a layer would form, or last at a process's temperature, isn't tested here. Each reactant and product is at its lowest found, in a cell of its own with the whole layer. But AlCl3* was sought by landing the free molecule, so a lower form may lie behind a barrier. A path may pass through such a form, and the values still count from the given one.", "the_layer_alone_in_rev-vdW-DF2": {"copies_by_their_bonds": {"C to 1 Al (×4)": 2, "C to 1 Al (×3)": 1}}, "search": "The learned potential PET-MAD began 18 scans and 40 guesses with the bonds half made, tried tops in 64 further arrangements of the spectators, and refined the lowest. DFT tried 1 of its lowest paths, and a lower one may exist. Moves between sites, of the spectators too, are taken to be faster than the step.", "known_errors": ["Against 15 barriers of small molecules on Ru, Rh, Ir and NiAl, derived from measurements (three are those of functionals that match molecular beams, one of them RPBE), the mean absolute error was 0.41 eV (46% of the mean size) in rev-vdW-DF2, 0.50 (55%) in r²SCAN+rVV10, 0.35 (39%) in optB88-vdW and 0.16 (18%) in RPBE. On average rev-vdW-DF2 put the 7 from the gas 0.56 eV (77%) too low, the 5 splittings on the surface 0.29 eV (31%) too low and the 3 recombinations 0.28 eV (22%) too high. In rev-vdW-DF2, 29 differences between them of over 0.2 eV (0.87 on average) were 58% off, and 86% had the right sign. So rev-vdW-DF2 missed our pass mark (0.2 eV and 25%, with differences under 50% off and 85% right in sign). RPBE met it. Trends between faces are barely tested. No measured case had a halogen, a precursor or a large ligand, or was on Mo or a silicide.", "In all 26 whole reactions that were checked against tabulated enthalpies (of metal halides, carbonyls and RuO₄), all four methods put the way from the gaseous precursor to the film too far uphill, by a mean 1.6 to 1.9 eV a molecule (47% to 57% of the mean size). Their spread doesn't show this error, and how it's shared among the steps is unknown.", "That check is of clean faces. Among spectators only two values were checked, water's binding among O on Ru and CO's barrier to burning among O on Rh (with 0.44 of a layer, against the measured 0.5), and the mean absolute error was 0.18 eV (20% of the mean size) in rev-vdW-DF2, 0.33 (37%) in r²SCAN+rVV10, 0.18 (21%) in optB88-vdW and 0.27 (30%) in RPBE. These are too few for a pass.", "A lower arrangement may exist. A fragment that is no step's reactant has seldom had such a start.", "Of 161 random states and tops on covered faces, a search twice as long from another seed found one lower by over 0.1 eV for 29 (18%), by 1.12 eV at most, and only a higher one for 25. It found one for 1 of the 2 that had none.", "In 14 random cases with no spin in the narrower cells, VASP's r²SCAN+rVV10 gave the saddles' heights over their two ends within 0.008 eV of this program's on average (1.0% of their mean size), and 0.04 eV at worst."], "outcome": "The top is a saddle that was converged on DFT's forces, with a negative curvature along its mode. DFT relaxations from its two sides gave the structures before and after it. Those could stop at 0.05 eV/Å, so either may be a shelf and no true minimum.", "top_above_the_reactants_eV": {"covered": {"rev-vdW-DF2": 0.61, "r²SCAN+rVV10": 0.75, "optB88-vdW": 0.58, "RPBE": 0.57, "range": "0.18 eV, 29% of their mean size (0.17 eV without RPBE)"}, "clean": {"rev-vdW-DF2": 0.57, "r²SCAN+rVV10": 0.69, "optB88-vdW": 0.54, "RPBE": 0.51}}, "top_above_the_free_molecule_eV": {"covered": {"rev-vdW-DF2": -2.09, "r²SCAN+rVV10": -2.09, "optB88-vdW": -2.18, "RPBE": -0.83, "range": "1.35 eV, 75% of their mean size (0.09 eV without RPBE)", "signs": "agree"}, "clean": {"rev-vdW-DF2": -1.98, "r²SCAN+rVV10": -1.97, "optB88-vdW": -2.03, "RPBE": -1.16}}, "rise_of_the_top_from_the_clean_face_eV": {"rev-vdW-DF2": -0.11, "r²SCAN+rVV10": -0.12, "optB88-vdW": -0.15, "RPBE": 0.33, "range": "0.48 eV, 270% of their mean size (0.04 eV without RPBE)", "signs": "differ, but only by RPBE's"}, "entrance": "PET-MAD pressed the molecule through the layer onto the slab and lifted it off in several ways, and DFT relaxed only the highest point of the lowest one or two, with the height of its centre held and springs that keep its bonds from stretching far, which can raise it. A point whose layer then moved by over 0.8 Å is passed over, so the easiest way in may be lower. It lay 6.5 Å from the slab, and at -0.30 eV against the free molecule in rev-vdW-DF2. So no clear barrier over the gas was seen, but the potential may hide one further in.", "rates": {"about": "By transition-state theory, at kT/h over the highest in free energy of the top and the two sides, with no tunnelling, diffusion or count of equivalent paths. Where two fragments meet, a constant is per site, and is to be multiplied by both coverages. The adsorbate's atoms vibrate harmonically on a rigid slab, with imaginary modes and those under 50 cm⁻¹ raised to that, which understates the entropy of what is loosely bound. They leave out the layer's own vibrations and the entropy of its arrangements. The products apart have no energy here, so no rise to them is counted.", "°C": [200, 300, 400], "forward": {"rev-vdW-DF2_zero_point_change_to_the_top_eV": -0.02, "rev-vdW-DF2_prefactor_over_the_top_at_300_°C_per_s": "7.9e+12", "log10_rate_constant_per_s": {"rev-vdW-DF2": [6.6, 7.7, 8.5], "r²SCAN+rVV10": [5.1, 6.5, 7.4], "optB88-vdW": [6.9, 7.9, 8.7], "RPBE": [7.0, 8.0, 8.8], "range": [1.9, 1.5, 1.4], "range_without_RPBE": [1.8, 1.4, 1.3]}}, "from_the_gas": {"about": "Of an ideal gas that is trapped at every collision, and then either leaves or takes this step, on 15 sites a nm². It assumes a free way to where the path begins, which may be a ready hole in the layer, so the real chance may be orders of magnitude lower.", "collisions_per_site_and_s_at_10_Pa": [7000.0, 6400.0, 5900.0], "log10_chance_per_collision_if_the_way_in_is_free": {"rev-vdW-DF2": [0.0, 0.0, 0.0], "r²SCAN+rVV10": [0.0, 0.0, 0.0], "optB88-vdW": [0.0, 0.0, 0.0], "RPBE": [0.0, 0.0, 0.0], "range": [0.0, 0.0, 0.0], "range_without_RPBE": [0.0, 0.0, 0.0]}}}, "in_rev-vdW-DF2": {"apart": {"AlCl3*": "Al to 4 Al and 1 Ru; Cl to 1 Al (×2)"}, "along_the_path": {"before": {"eV_against_the_top_on_the_structures_mesh": -0.61, "parting_Al1–Cl3_Å": 2.3, "bonded": "Al to 4 Al and 1 Ru; Cl to 1 Al (×2)"}, "top": {"eV_against_the_top_on_the_structures_mesh": 0.0, "parting_Al1–Cl3_Å": 3.64, "bonded": "Al to 4 Al and 1 Ru; Cl to 2 Al; Cl to 1 Al"}, "after": {"eV_against_the_top_on_the_structures_mesh": -0.07, "parting_Al1–Cl3_Å": 4.49, "bonded": "Al to 4 Al and 1 Ru; Cl to 1 Al (×2)"}}, "at_the_top": {"bonds_to_the_slab_Å": {"Al1–Ru(s)": [2.39], "Al1–Al(s)": [2.79, 2.81, 2.84, 2.85], "Cl3–Al(s)": [2.38, 2.71], "Cl4–Al(s)": [2.66]}, "own_bonds_Å": {"Al1–Cl2": 2.16, "Al1–Cl4": 2.21}, "bader_charge_e": -0.56, "bader_charges_e": {"Al1": 1.93, "Cl2": -0.82, "Cl3": -0.84, "Cl4": -0.84}, "work_function_eV": {"the_layer_alone": 3.58, "with_it": 4.01}, "wavenumbers_cm-1": "14 44 52 93 116 140 145 163 207 220 428 482", "to_the_nearest_spectators_Å": ["Cl3–H(l) 2.41", "Cl2–H(l) 2.72", "Cl4–H(l) 2.90"], "structure_Å": "Al1 0.00 0.00 1.38; Cl2 -1.64 -0.01 2.80; Cl3 1.48 -3.28 1.93; Cl4 1.93 0.19 2.45; Ru(s) 0.00 -0.07 -1.00; Al(s) 0.01 2.26 -0.28; Al(s) -2.33 -0.05 -0.24; Al(s) 0.02 -2.39 -0.17; Al(s) 2.31 -0.03 -0.18; Al(s) 2.08 -4.23 -0.17; H(l) 0.14 -5.25 2.28; H(l) -4.21 -0.77 2.33; H(l) 4.32 1.83 2.55"}}, "notes": ["Some of the clean face's values are from a cell of another width.", "The clean face's top is no saddle."], "doubts": ["Some of these results are doubtful; see the notes after them."], "notes_on_the_results": {"doubts": ["On a rigid slab the saddle has no imaginary mode, so its lowest one is left out of the rates."]}, "run_times": ["a search for a fragment's layers with the learned potential PET-MAD (252 atoms): 9,763 s on 16 vCPUs (AMD EPYC).", "anneals by molecular dynamics, and relaxations with a learned potential, and not DFT (168 atoms): 52 s on one shared H100.", "relaxations with a learned potential, and not DFT (168 atoms): 2 s on one shared H100.", "rev-vdW-DF2 relaxation of a slab in our DFT code, 5 runs (168 atoms): 242 to 311 s each on 16 vCPUs (AMD EPYC).", "rev-vdW-DF2 single point on a slab in our DFT code, with a search for lower electronic states, 3 runs (168 to 172 atoms): 46 to 397 s each on 16 vCPUs (AMD EPYC).", "a search for a fragment's poses with the learned potential PET-MAD (130 atoms): 693 s on 16 vCPUs (AMD EPYC).", "a search for a step's saddles with the learned potential PET-MAD, 2 runs (130 to 172 atoms): 1,256 to 2,545 s each on 16 vCPUs (AMD EPYC, Intel Xeon).", "a search for a fragment's poses among spectators with the learned potential PET-MAD (172 atoms): 1,362 s on 16 vCPUs (AMD EPYC).", "rev-vdW-DF2 search for a saddle and its ends in our DFT code, with the learned potential PET-MAD choosing the steps (172 atoms): 597 s on 16 vCPUs (AMD EPYC).", "r²SCAN+rVV10 single point on a slab in our DFT code, with a search for lower electronic states, 2 runs (168 to 172 atoms): 254 to 733 s each on 16 vCPUs (AMD EPYC, Intel Xeon).", "optB88-vdW single point on a slab in our DFT code, with a search for lower electronic states, 2 runs (168 to 172 atoms): 152 to 339 s each on 16 vCPUs (AMD EPYC, Intel Xeon).", "RPBE single point on a slab in our DFT code, with a search for lower electronic states, 2 runs (168 to 172 atoms): 63 to 110 s each on 16 vCPUs (AMD EPYC).", "rev-vdW-DF2 force constants of an adsorbate by finite differences in our DFT code (172 atoms): 676 s on 16 vCPUs (AMD EPYC)."]}